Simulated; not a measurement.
{"formula": "K2TlAs", "space_group": "P2_1/m", "property": "relaxed structure and formation energy", "method": {"name": "r²SCAN+rVV10", "program": "our DFT code"}, "notes": ["A learned potential took the relaxation's first steps, and DFT finished it. No distortion of lower symmetry was looked for, except any that an order of spins or orbitals brings, so the crystal may be unstable against one.", "The values with spin–orbit coupling rest on a further run, with no atom moved. All the others leave it out. In our tests on six compounds, our DFT code and VASP differed by 0.01 eV per atom on average in the coupling's effect on the formation energy.", "The hull is built from a list of measured and predicted phases of these elements, in the same method. Most of those were relaxed by a learned potential and then loosely by DFT, which in a few left the potential's cell as it was.", "Without spin–orbit coupling, which lowers free atoms of Tl, Pb, Bi and Po, the cohesive energy is too high.", "A label such as K1 counts that element's sites, in the structure's order.", "The formation energy is relative to bcc K, hcp Tl and grey As.", "Without spin–orbit coupling, a narrow gap in r²SCAN+rVV10 of a compound of Sb, Te, Hg or Tl can be too wide as well as too narrow."], "caution": "Some of these results are doubtful; see the notes after them.", "structure": {"cell": {"a": 6.92, "b": 4.406, "c": 9.639, "beta": 109.54}, "sites": [["K", "2e", 0.1989, 0.25, 0.4179], ["K", "2e", 0.7465, 0.25, 0.9337], ["Tl", "2e", 0.6387, 0.25, 0.2758], ["As", "2e", 0.1499, 0.25, 0.7848]], "relaxed_in": "r²SCAN+rVV10", "before_relaxation": {"source": "a calculated one from the Alexandria database", "space_group": "P2_1/m", "cell": {"a": 7.034, "b": 4.47, "c": 9.849, "beta": 108.03}, "sites": [["K", "2e", 0.1926, 0.25, 0.4137], ["K", "2e", 0.7492, 0.25, 0.9377], ["Tl", "2e", 0.6361, 0.25, 0.2763], ["As", "2e", 0.1495, 0.25, 0.7831]]}}, "values": {"formation_energy_eV_per_atom": -0.435, "energy_above_hull_meV_per_atom": 0, "cohesive_energy_eV_per_atom": 2.25, "band_gap_eV": 0.68, "gap_is_direct": false, "least_direct_gap_eV": 0.72, "density_g_per_cm3": 4.29, "volume_Å3_per_atom": 34.62, "magnetic_order": "none", "formation_energy_with_spin_orbit_eV_per_atom": -0.448, "band_gap_with_spin_orbit_eV": 0.69, "least_direct_gap_with_spin_orbit_eV": 0.71, "dimensions_of_bonding": 3, "is_polar": false, "nearest_neighbours_Å": {"Tl–As": 2.81, "K–As": 3.37}, "neighbours": {"K1": "3 As (2 at 3.37 and 1 at 3.66 Å) and 4 Tl (2 at 3.55, 1 at 3.65 and 1 at 3.73 Å)", "K2": "4 As (2 at 3.38, 1 at 3.54 and 1 at 3.89 Å) and 3 Tl (2 at 3.53 and 1 at 3.62 Å) [KAs₄, with angles of 81, 102, 110 and 137°]", "Tl": "2 As at 2.81 Å (103° apart) and 7 K at 3.53 to 3.73 Å", "As": "2 Tl at 2.81 Å (103° apart) and 7 K at 3.37 to 3.89 Å"}, "shortest_distances_of_other_pairs_Å": {"K–K": 3.98}, "lowest_mixture_of_other_formulas": [{"formula": "K6TlAs3", "space_group": "P2_1/m", "share_of_atoms": 0.441, "formation_energy_eV_per_atom": -0.492, "structure_is_by_analogy": true}, {"formula": "K3Tl7", "space_group": "Cmcm", "share_of_atoms": 0.294, "formation_energy_eV_per_atom": -0.156, "structure_is_by_analogy": true}, {"formula": "K5As4", "space_group": "C2/m", "share_of_atoms": 0.265, "formation_energy_eV_per_atom": -0.586, "structure_is_from": "the Materials Project"}], "energy_above_that_mixture_meV_per_atom": -17}, "notes_on_the_results": {"notes": ["With a gap as narrow as this crystal's, r²SCAN+rVV10 can put the wrong valley lowest, as it does in Ge.", "Another structure of this formula, one built by analogy with a form of K₂SnBi, in space group Pca2_1, is level with the crystal, and its volume is about 7% smaller.", "The relaxed crystal is itself among the listed phases, one from Alexandria.", "No moments survive from a start with parallel spins.", "The band gap is indirect, from a point near k = (0.37, 0.05, 0.08) to a point near k = (0.33, 0, −0.09). At their nearest, the two edges' k-points lie 0.16 Å⁻¹ apart. The least direct gap lies at a point near k = (0.33, 0, −0.08). Here k is in the reciprocal axes of the conventional cell."], "on_the_method": {"known_error": "On compounds with a large volume per atom in our tests, it missed measured formation enthalpies by 0.06 eV per atom and volumes by 1.7% on average. Its competing phases and elements may have used any of our builds. Put on one zero, their energies agreed within 0.13 meV per atom in nine of ten, but about one magnetic run in fifty ended in another state."}}, "run_times": {"relaxation_and_ground_state": ["The learned potential PET-MAD, first guess at the structure, which DFT may not use (8 atoms): 10 s on 4 vCPUs (Intel Xeon).", "Our DFT code, r²SCAN+rVV10 single point, 3 runs (8 atoms): from 10 s (50 k-points) to 16 s (140 k-points) on 4 vCPUs (Intel Xeon), summing to 42 s.", "Our DFT code, r²SCAN+rVV10 relaxation (8 atoms, 80 k-points, 5 steps): 8 s on 16 vCPUs (Intel Xeon).", "Our DFT code, r²SCAN+rVV10 single point with band energies, 3 runs (8 atoms, 96 k-points): from 5 s (bands at 120 k-points) to 8 s (bands at 50 k-points) on 16 vCPUs, summing to 20 s.", "Our DFT code, r²SCAN+rVV10 single point with band energies (8 atoms, 96 k-points, bands at 9 k-points): 9 s on 4 vCPUs (AMD EPYC).", "Our DFT code, r²SCAN+rVV10+SOC single point with band energies (8 atoms, 50 k-points, bands at 15 k-points): 9 s on 16 vCPUs (AMD EPYC).", "Together these used 14 vCPU-minutes."]}}